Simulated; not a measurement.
{"formula": "TiSe2", "space_group": "P-3m1", "property": "the phonon spectrum, its stability, and the vibrational entropy and zero-point energy", "method": {"name": "harmonic phonons, starting from the crystal as relaxed in r²SCAN+rVV10", "program": "dft", "settings": {"functional": "r2SCAN"}, "run_in": "r²SCAN+rVV10", "by_quantity": ["highest phonon at Γ without LO–TO splitting: r²SCAN+rVV10, harmonic"], "in_general": "Force constants come from frozen waves, after relaxing the crystal again if the functional is another, and the LO–TO splitting from Born charges. Anharmonicity is left out, so a structure that heat keeps stable can have imaginary modes. Soft modes depend strongly on the cell, and therefore on the functional. Nine in ten simple crystals' entropies lie within 6% of measured ones (76 tests; CRC Handbook; Robie and Hemingway, 1995). The DFT code gives the forces and Born charges. Our own scripts find the force constants and frequencies at the calculated wavevectors. phonopy interpolates between them, and the scripts sum over its modes."}, "notes": ["Dispersion: every mode's frequency in cm⁻¹ along three lines from Γ, in the reciprocal axes of the conventional cell, up to the wave that doubles the primitive cell. A point with * is interpolated. On a superlattice under 10 Å across, a low mode with * can be off by half or more, as one was in HfVGe."], "caution": "Some of these results are doubtful; see the notes after them.", "structure": {"cell": {"a": 3.543, "c": 6.083}, "sites": [["Ti", "1a", 0, 0, 0], ["Se", "2d", "1/3", "2/3", 0.2501]], "relaxed_in": "r²SCAN+rVV10", "starting_structure": "a measured one from the Crystallography Open Database"}, "values": {"has_no_imaginary_phonon_by_r²SCAN+rVV10": false, "lowest_optical_phonon_at_Γ_(negative_if_imaginary)_by_r²SCAN+rVV10_in_cm⁻¹": 138, "highest_phonon_at_Γ_without_the_LO_shift_by_r²SCAN+rVV10_in_cm⁻¹": 303, "lowest_phonon_among_the_waves_that_double_the_cell_(negative_if_imaginary)_by_r²SCAN+rVV10_in_cm⁻¹": -46, "most_imaginary_phonon_(negative_or_0_if_there_is_none)_by_r²SCAN+rVV10_in_cm⁻¹": -46, "top_of_the_phonon_spectrum_by_r²SCAN+rVV10_in_cm⁻¹": 320, "mean_phonon_frequency_by_r²SCAN+rVV10_in_cm⁻¹": null, "ratio_of_the_lowest_phonon_gap's_upper_edge_to_its_lower_(1_if_there_is_no_gap)_by_r²SCAN+rVV10": null, "zero-point_energy_by_r²SCAN+rVV10_in_meV_per_atom": null, "vibrational_entropy_at_298_K_by_r²SCAN+rVV10_in_J/(K·mol_of_atoms)": null, "harmonic_heat_capacity_at_298_K_by_r²SCAN+rVV10_in_J/(K·mol_of_atoms)": null}, "notes_on_the_results": {"notes": ["Harmonic phonons with r²SCAN+rVV10, by frozen waves at 4 distinct wavevectors, interpolated by phonopy from a superlattice that is at least 7 Å across. The electrons are smeared by 0.15 eV, which weakens any anomaly that comes from the Fermi surface. The imaginary modes weren't calculated again with more k-points, although too few can make one where the bands are steep.", "Stability: there are imaginary modes at 2 of the 4 wavevectors that were calculated. The lowest mode is 46i cm⁻¹ at L. It has 76% of its kinetic energy on Ti and 24% on Se, and moves the atoms mostly perpendicular to c. Ti moves furthest. So the crystal would distort at 0 K, unless zero-point motion prevents it. Heat can make such a structure stable, which harmonic phonons can't show.", "At Γ the optical modes are at 138 (×2), 144 (×2), 203 and 303 cm⁻¹. The whole spectrum's top is 320 cm⁻¹.", "On the zone's boundary, where a wave doubles the cell, the lowest mode at each point is 46i cm⁻¹ at L, 41i cm⁻¹ at M and 29 cm⁻¹ at A.", "The following don't count as values, since they need every mode to be real. With every imaginary mode, which is 0.7% of all, taken as a real one of the same size, the sums over the zone give a mean frequency of 156 cm⁻¹, a zero-point energy of 29.0 meV per atom, and at 298 K an entropy of 35.2 and a heat capacity of 23.6 J/(K·mol of atoms).", "Along (ζ, 0, 0), ζ = 0: 0 (×3), 138 (×2), 144 (×2), 203, 303; ζ = 1/8*: 36, 51, 77, 128, 142, 149, 153, 210, 292; ζ = 1/4*: 68, 81, 107, 134, 137, 161, 166, 233, 274; ζ = 3/8*: 36, 91, 118, 139, 149, 165, 186, 213, 300; ζ = 1/2: 41i, 100, 120, 144, 144, 170, 197, 198, 315.", "Along (ζ, ζ, 0), ζ = 0: as above; ζ = 1/6*: 76, 96, 119, 129, 142, 164, 166, 252, 255; ζ = 1/4*: 96, 108, 130, 148, 153, 175, 180, 227, 270; ζ = 1/3*: 103, 127 (×2), 160, 166 (×2), 199, 240 (×2); ζ = 1/2: 41i, 100, 120, 144, 144, 170, 197, 198, 315.", "Along (0, 0, ζ), ζ = 0: as above; ζ = 1/8*: 11 (×2), 19, 138 (×2), 144 (×2), 202, 306; ζ = 1/4*: 20 (×2), 36, 139 (×2), 144 (×2), 200, 312; ζ = 3/8*: 26 (×2), 47, 140 (×2), 143 (×2), 197, 317; ζ = 1/2: 29 (×2), 51, 140 (×2), 142 (×2), 196, 320."], "on_the_method": {"caveats": ["The imaginary modes weren't calculated again with more k-points, although too few can make one where the bands are steep.", "Stability: there are imaginary modes at 2 of the 4 wavevectors that were calculated.", "The following don't count as values, since they need every mode to be real. With every imaginary mode, which is 0.7% of all, taken as a real one of the same size, the sums over the zone give a mean frequency of 156 cm⁻¹, a zero-point energy of 29.0 meV per atom, and at 298 K an entropy of 35.2 and a heat capacity of 23.6 J/(K·mol of atoms)."]}}, "run_times": {"this_calculation": ["r²SCAN+rVV10 single point (3 atoms, 2,560 k-points): 16 s on 4 vCPUs (AMD EPYC).", "r²SCAN+rVV10 single point, 15 runs: from 19 s (3 atoms, 2,560 k-points) to 74 s (6 atoms, 1,280 k-points) on 16 vCPUs, summing to 12 min.", "phonopy, phonon spectrum and thermal properties from given force constants (3 atoms): 1 s on 4 vCPUs (Intel Xeon).", "phonopy, phonon dispersion from given force constants (3 atoms): 1 s on 4 vCPUs (Intel Xeon).", "Together these used 3.3 vCPU-hours."]}}